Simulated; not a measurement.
{"formula": "KReO4", "space_group": "I4_1/a", "property": "Seebeck coefficient against doping and temperature", "of": {"carriers": "holes"}, "method": {"name": "Boltzmann equation at a constant relaxation time, on HSE06's bands with spin–orbit coupling, as our own script fitted them to its levels and r²SCAN's", "program": "The DFT code and BoltzTraP2 26.3.1", "known_error": "In our only tests with gaps over 1 eV in r²SCAN, on three oxides and TiCoSb, whose gaps reach 2.2 eV, it fell short of all 14 measured coefficients, typically by a third."}, "notes": ["BoltzTraP2 interpolated the bands from 51 k-points that symmetry leaves distinct, and misses further points near the edges by about 3 meV.", "Each mass is that of one parabolic band with as many holes and the same conductivity or Seebeck coefficient.", "The values without an axis are for grains of all orientations side by side.", "While one sign of carrier conducts, the coefficient depends on how the relaxation time changes with energy, and not on its length. The second set of values has scattering in proportion to the density of states, which in doped crystals missed measurements by more, nearly always falling short, and sometimes had the wrong sign.", "Doping only moves the Fermi level in the static crystal's bands, which is crude at 10²¹ per cm³. Phonon drag and polarons are left out, and whether the crystal can be so doped or so heated isn't calculated.", "The remaining notes are on the crystal's structure and ground state.", "The gap in r²SCAN is typically 20 to 30% too narrow, by our tests."], "caution": "Some of these results are doubtful; see the notes after them.", "structure": {"origin_choice": 2, "cell": {"a": 5.699, "c": 12.495}, "sites": [["K", "4a", 0, 0.25, 0.125], ["Re", "4b", 0, 0.25, 0.625], ["O", "16f", 0.1244, 0.0336, 0.7039]], "relaxed_in": "r²SCAN", "starting_structure": "a measured one from the Crystallography Open Database"}, "values": {"net_doping_per_cm3": [1e+18, 1e+19, 1e+20, 1e+21], "seebeck_coefficient_microvolt_per_K": {"300 K": [780, 582, 386, 206], "600 K": [867, 669, 471, 275], "900 K": [904, 706, 508, 310]}, "seebeck_coefficient_with_scattering_by_density_of_states_microvolt_per_K": {"300 K": [667, 469, 274, 108], "600 K": [799, 600, 403, 215], "900 K": [862, 664, 466, 272]}, "seebeck_coefficient_by_axis_microvolt_per_K": {"a": {"300 K": [792, 594, 398, 216], "600 K": [867, 668, 470, 273], "900 K": [894, 696, 497, 298]}, "c": {"300 K": [747, 549, 354, 176], "600 K": [870, 672, 474, 282], "900 K": [935, 736, 538, 343]}}, "conductivity_over_relaxation_time_1e18_per_ohm_m_s": {"300 K": [0.0032, 0.032, 0.31, 2.8], "600 K": [0.0021, 0.021, 0.21, 2.0], "900 K": [0.0016, 0.016, 0.16, 1.6]}, "conductivity_over_relaxation_time_by_axis_1e18_per_ohm_m_s": {"a": {"300 K": [0.0035, 0.035, 0.35, 3.2], "600 K": [0.0024, 0.024, 0.24, 2.3], "900 K": [0.0018, 0.018, 0.18, 1.8]}, "c": {"300 K": [0.0026, 0.026, 0.25, 2.0], "600 K": [0.0014, 0.014, 0.14, 1.4], "900 K": [0.0012, 0.012, 0.12, 1.2]}}, "fermi_level_below_the_valence_band_top_eV": {"300 K": [-0.16, -0.1, -0.04, 0.02], "600 K": [-0.4, -0.29, -0.17, -0.04], "900 K": [-0.66, -0.48, -0.3, -0.12]}, "conductivity_mass_in_electron_masses": {"300 K": [8.8, 8.8, 9.0, 10], "600 K": [13, 13, 14, 14], "900 K": [17, 17, 17, 18]}, "seebeck_mass_in_electron_masses": {"300 K": [9.2, 9.2, 9.3, 10], "600 K": [9.0, 9.0, 9.0, 9.0], "900 K": [8.0, 8.0, 8.0, 7.9]}, "highest_power_factor_over_relaxation_time_1e10_W_per_m_K2_s": {"300 K": 12, "600 K": 15, "900 K": 15}, "doping_at_that_power_factor_per_cm3": {"300 K": 1e+21, "600 K": 1e+21, "900 K": 1e+21}, "seebeck_coefficient_at_that_power_factor_microvolt_per_K": {"300 K": 206, "600 K": 275, "900 K": 310}, "gap_of_these_bands_eV": 5.63}, "ground_state": {"method": "r²SCAN", "program": "dft", "energy_above_hull_meV_per_atom": 0, "magnetic_order": "none"}, "notes_on_the_results": {"notes": ["The holes are so heavy that they may hop rather than move in bands, which the calculation assumes.", "The bands are r²SCAN's, corrected by a fit to HSE06's own levels at 51 k-points. Near the edges the fit misses a point that is left out of it by about 3 meV, on average.", "The bands have a gap of 5.63 eV, against a gap of 4.55 eV in r²SCAN with spin–orbit coupling.", "Within 0.3 eV of their top, the valence bands have maxima at Γ (one valley), at Γ (one valley, 0.05 eV lower), at a point near k = (0, 0, 0.61) (2 valleys, 0.12 eV lower), at the zone-boundary point k = (0, 0, 1) (one valley, 0.17 eV lower) and further off at other points. Here k is in the reciprocal axes of the conventional cell. Valleys with a barrier of under 15 meV between them count as one.", "The highest power factor is sought among the dopings of 10¹⁷ to 10²¹ per cm³ that give the coefficient the carriers' own sign, and leave the Fermi level within 0.5 eV of the gap. At 300, 600 and 900 K it is still rising at one of those limits.", "The remaining notes are on the crystal's structure and ground state.", "An estimate puts this formula's other structure higher. It rests on a stored DFT result in the DFT code's r²SCAN+rVV10, shifted by a fit to the scale of the DFT code's r²SCAN. Only the shift depends on a structure that a learned potential relaxed."]}, "run_times": {"this_property": ["r²SCAN+SOC single point with band energies, 4 runs (12 atoms, 4×4×4 k-mesh): from 7 s (bands at 3 k-points) to 12 s (bands at 38 k-points) on 16 vCPUs (AMD EPYC), summing to 36 s.", "Gaussian-process model of a hybrid's correction to the bands, 3 runs: 1 to 2 s each on 4 vCPUs (Intel Xeon), summing to 4 s.", "HSE06+SOC single point with band energies, 2 runs (12 atoms, 16 k-points, light settings): 72 s (bands at 20 k-points) and 75 s (bands at 26 k-points) on 16 vCPUs (AMD EPYC).", "BoltzTraP2, band interpolation and Boltzmann transport (12 atoms, 14 bands, 51 irreducible k-points): 6 s on 4 vCPUs (Intel Xeon).", "BoltzTraP2, band interpolation and search for valleys (12 atoms, 14 bands, 51 irreducible k-points): 2 s on 4 vCPUs (Intel Xeon).", "Together these used 50 vCPU-minutes."]}}